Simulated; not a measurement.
{"formula": "GdCu(SeO3)2Cl", "space_group": "P-1", "property": "magnetic ordering temperature, exchange couplings and magnons", "method": {"name": "r²SCAN+U (U = 3 eV on Cu) fit to collinear orders' energies, with a classical Monte Carlo", "program": "The DFT code and UppASD 6.0.2", "known_error": "Our tests had too few crystals with such spins to give its error."}, "notes": ["These values belong to the calculated collinear order, which may well not be the real one, and another order would have others.", "The couplings are from the energies of collinear orders, with the relaxed crystal held. 89 runs were made, in cells of up to 88 atoms. The k-meshes have 12 to 18 points.", "Without a U, this fit gave KCuF₃ five times its measured temperature, so with spins on Cu its temperatures may be far too high.", "The Curie–Weiss temperature is much rougher than an ordering temperature, and can have the wrong sign where couplings compete.", "A coupling's neighbours are the number of such pairs that an atom of its first site has, on average.", "With a U the couplings and magnons may still be too strong. Classical spins order too low, which can hide that in the temperature.", "An element's sites are numbered as they come in the structure.", "The remaining notes are on the crystal's structure and ground state.", "In our tests on ten oxides and oxychlorides of divalent Cu, the gap in r²SCAN with a U missed measured ones by 0.4 eV on average, and was from 1.0 too narrow to 0.4 too wide.", "r²SCAN+U can choose the wrong magnetic order, or give one to a crystal that really has none."], "caution": "Some of these results are doubtful; see the notes after them.", "structure": {"cell": {"a": 7.05, "b": 9.174, "c": 12.031, "alpha": 70.33, "beta": 72.88, "gamma": 70.58}, "sites": [["Gd", "2i", 0.2338, 0.1129, 0.4298], ["Gd", "2i", 0.2476, 0.4161, 0.086], ["Cu", "2i", 0.0745, 0.6494, 0.3465], ["Cu", "2i", 0.4202, 0.8756, 0.1612], ["Se", "2i", 0.0329, 0.9073, 0.7476], ["Se", "2i", 0.0842, 0.2351, 0.9037], ["Se", "2i", 0.4429, 0.2348, 0.592], ["Se", "2i", 0.4717, 0.5641, 0.7478], ["Cl", "2i", 0.1061, 0.6206, 0.5388], ["Cl", "2i", 0.4374, 0.8547, 0.9681], ["O", "2i", 0.0167, 0.3521, 0.0016], ["O", "2i", 0.0088, 0.0003, 0.6017], ["O", "2i", 0.0673, 0.622, 0.1926], ["O", "2i", 0.111, 0.2196, 0.2356], ["O", "2i", 0.1277, 0.9605, 0.1746], ["O", "2i", 0.2021, 0.206, 0.6184], ["O", "2i", 0.3133, 0.2718, 0.8267], ["O", "2i", 0.3595, 0.3246, 0.2787], ["O", "2i", 0.3697, 0.596, 0.3018], ["O", "2i", 0.4366, 0.9274, 0.3067], ["O", "2i", 0.4564, 0.8557, 0.5236], ["O", "2i", 0.4563, 0.5074, 0.9006]], "relaxed_in": "r²SCAN+U (U = 3 eV on Cu)", "starting_structure": "a measured one from the Crystallography Open Database"}, "values": {"curie_temperature_K": null, "mean_field_temperature_K": null, "curie_weiss_temperature_K": 1.3, "model_keeps_the_order": null, "magnon_bandwidth_meV": null, "mean_spins_with_what_they_induce_μB": {"Gd1": 7.0, "Gd2": 7.0, "Cu1": 1.0, "Cu2": 1.0}, "chief_couplings": [{"pair": "Gd1–Cu1", "distance_Å": 3.75, "neighbours": 1, "spins": "opposed", "J_meV": -0.08}, {"pair": "Gd1–Cu1", "distance_Å": 4.49, "neighbours": 1, "spins": "opposed", "J_meV": -0.09}, {"pair": "Gd1–Cu1", "distance_Å": 6.07, "neighbours": 1, "spins": "opposed", "J_meV": -0.08}, {"pair": "Gd2–Cu1", "distance_Å": 4.05, "neighbours": 1, "spins": "parallel", "J_meV": 0.25}, {"pair": "Gd1–Gd1", "distance_Å": 4.11, "neighbours": 1, "spins": "parallel", "J_meV": 0.2}, {"pair": "Gd1–Gd1", "distance_Å": 4.18, "neighbours": 1, "spins": "parallel", "J_meV": 0.1}, {"pair": "Gd1–Gd2", "distance_Å": 4.13, "neighbours": 1, "spins": "opposed", "J_meV": 0.22}, {"pair": "Gd1–Cu2", "distance_Å": 4.15, "neighbours": 1, "spins": "parallel", "J_meV": 0.26}, {"pair": "Gd1–Cu2", "distance_Å": 6.15, "neighbours": 1, "spins": "parallel", "J_meV": -0.05}, {"pair": "Gd2–Gd2", "distance_Å": 4.17, "neighbours": 1, "spins": "parallel", "J_meV": 0.11}, {"pair": "Gd2–Cu2", "distance_Å": 4.31, "neighbours": 1, "spins": "opposed", "J_meV": -0.34}, {"pair": "Gd2–Cu2", "distance_Å": 4.53, "neighbours": 1, "spins": "opposed", "J_meV": -0.06}, {"pair": "Gd2–Cu2", "distance_Å": 5.98, "neighbours": 1, "spins": "opposed", "J_meV": -0.11}, {"pair": "Cu1–Cu2", "distance_Å": 5.21, "neighbours": 1, "spins": "opposed", "J_meV": -1.5}]}, "ground_state": {"method": "r²SCAN+U", "program": "dft", "energy_above_hull_meV_per_atom": 1, "magnetic_order": "ferrimagnetic", "kind_of_order_is_decided_in_this_method": false}, "notes_on_the_results": {"notes": ["They are fitted to E = −Σ J e·e over pairs of unit vectors, so a positive J favours parallel spins. There are 47 couplings, out to 7.4 Å, which take in those of longer bonds. Of the couplings, 33 are too small to tell from none, and taken as none. The fit misses the energies by 0.04 meV per spin, where those energies span 1.3 meV per spin. So large a misfit could hide weak couplings that matter, so the results are rough.", "All of one atom's couplings add up to: Gd1 +0.56, Gd2 +0.64, Cu1 +2.00, Cu2 +2.22 meV. In such a sum each counts as positive where it favours this order. In the model, parallel spins lie 1.0 meV per spin above this order, with the structure held.", "Cooled in UppASD, the model ends in another collinear order, 0.03 meV per spin below this order. That gain is 4.3% of the cooled state's energy. In that state the Gd1–Gd2 pairs at 4.13 Å that are opposed in this order have a mean cosine of +1.00, and the Gd1–Cu1 pairs at 4.49 Å that are opposed in this order have a mean cosine of +1.00. The gain is under twice what the fit misses its own energies by, so it doesn't show which state is really lower.", "In a classical Monte Carlo (UppASD) the cooled state orders at 1.3 K, against 6.7 K in mean field. Since that state isn't the collinear order that was calculated, neither of its temperatures is given as a value. Many other orders have almost the same energy, and the order in which the simulated sample began may only be frozen in, so the Monte Carlo's figure is an upper bound.", "With the same couplings, quantum spins that all had one S would have mean-field and Curie–Weiss temperatures (S + 1)/S times as large as these classical ones. But the model's moments differ in size, and if the real spins do too, no such factor holds.", "The remaining notes are on the crystal's structure and ground state.", "The magnetic order is undecided, since the lowest states are too close to rank with confidence. Its opposed Gd and Cu moments are equal, as in an antiferromagnet, and it counts as ferrimagnetic only because no symmetry relates their sites."]}, "run_times": {"this_property": ["r²SCAN+U single point, 89 runs (spin-polarised): from 15 s (44 atoms, 18 k-points) to 2.5 min (88 atoms, 12 k-points) on 16 vCPUs (AMD EPYC), summing to 84 min.", "UppASD, classical Heisenberg Monte Carlo temperature scan with the model's ground state (8 spins and 25 couplings per cell, supercells of some thousands of spins): 27 s on 16 vCPUs (AMD EPYC).", "Together these used 23 vCPU-hours."]}}